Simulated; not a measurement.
{"formula": "Tl2U3OsO12", "space_group": "Cm", "property": "electric field gradients and quadrupole couplings", "method": {"name": "r²SCAN", "program": "dft", "known_error": "These runs use the DFT code's usual PAW data, as the ground state did."}, "notes": ["The gradients are for atoms at rest. Vzz is the tensor's principal value of largest size. A coupling is the size of eQVzz/h, for the isotope's tabulated quadrupole moment Q (Stone, IAEA, INDC(NDS)-0833, 2021). A site's number counts its element's sites in the structure's order.", "Spin–orbit coupling is left out, which can move the gradients at and beside Tl, U and Os. In our tests it moved some heavy elements' by next to nothing, and Bi's in Bi₂Se₃ by over half.", "We haven't compared a gradient at Tl1, Tl2 and Os with measurement, so the known error doesn't cover it.", "The gradients are those of the magnetic state, whose order, uneven filling of the orbitals or slight distortion can give a site a gradient or an asymmetry that the structure's symmetry forbids. Where it makes a site's atoms differ, the largest is given. An NQR line leaves out the hyperfine field of that order, which would split it.", "The gradient at Os depends on how its open d shell is filled, which spin–orbit coupling, left out here, can change. In our tests on four salts of Fe with nearly degenerate d orbitals, the splittings were mostly 1.6 to 3 times too large.", "The remaining notes are on the crystal's structure and ground state.", "A partly filled 5f shell has several states in r²SCAN, and a calculation can end in one that is up to 0.1 eV per atom above the lowest, with another gap and another ranking of the magnetic orders. An order of the 5f electrons can distort a crystal far more here than it really does: in our tests it strained a cubic one by 3.5%.", "The ground state's moments on uranium are the spins alone, without the orbital moments that spin–orbit coupling brings. The real moments on uranium, and their order, may be quite different, or they may vanish.", "Without a U, r²SCAN can turn an insulating oxide or halide with moments into a metal.", "The magnetic orders were compared without spin–orbit coupling, which is strong on Os, and can change which is lowest.", "r²SCAN can give a metal moments that are too large, or that the real one lacks, and can choose the wrong order."], "caution": "Some of these results are doubtful; see the notes after them.", "structure": {"cell": {"a": 13.074, "b": 7.848, "c": 7.649, "beta": 122.92}, "sites": [["Tl", "2a", 0, 0, 0], ["Tl", "2a", 0.2603, 0, 0.7153], ["U", "2a", 0.5643, 0, 0.686], ["U", "4b", 0.3131, 0.2514, 0.1908], ["Os", "2a", 0.5617, 0, 0.1844], ["O", "2a", 0.2407, 0, 0.1194], ["O", "2a", 0.5041, 0, 0.8892], ["O", "2a", 0.6143, 0, 0.4719], ["O", "2a", 0.885, 0, 0.2422], ["O", "4b", 0.1758, 0.3212, 0.2366], ["O", "4b", 0.1919, 0.3121, 0.8683], ["O", "4b", 0.4353, 0.1845, 0.5071], ["O", "4b", 0.438, 0.1733, 0.1153]], "relaxed_in": "r²SCAN", "starting_structure": "a calculated one from the Alexandria database"}, "values": {"sites": {"Tl1": {"Vzz_1e21_V_per_m2": 10.3, "asymmetry": 0.59}, "Tl2": {"Vzz_1e21_V_per_m2": -9.08, "asymmetry": 0.27}, "U1": {"Vzz_1e21_V_per_m2": null}, "U2": {"Vzz_1e21_V_per_m2": null}, "Os": {"Vzz_1e21_V_per_m2": 1.37, "asymmetry": 0.59, "Vzz_axis": "along a", "isotope": "189Os", "quadrupole_coupling_size_MHz": 28.4, "highest_NQR_line_MHz": 15.0}, "O1": {"Vzz_1e21_V_per_m2": 1.34, "asymmetry": 0.54, "isotope": "17O", "quadrupole_coupling_size_MHz": 0.829, "highest_NQR_line_MHz": 0.236}, "O2": {"Vzz_1e21_V_per_m2": 5.38, "asymmetry": 0.52, "isotope": "17O", "quadrupole_coupling_size_MHz": 3.33, "highest_NQR_line_MHz": 0.954}, "O3": {"Vzz_1e21_V_per_m2": 5.55, "asymmetry": 0.16, "isotope": "17O", "quadrupole_coupling_size_MHz": 3.44, "highest_NQR_line_MHz": 1.03}, "O4": {"Vzz_1e21_V_per_m2": 1.4, "asymmetry": 0.85, "isotope": "17O", "quadrupole_coupling_size_MHz": 0.864, "highest_NQR_line_MHz": 0.234}, "O5": {"Vzz_1e21_V_per_m2": 5.47, "asymmetry": 0.28, "isotope": "17O", "quadrupole_coupling_size_MHz": 3.39, "highest_NQR_line_MHz": 1.0}, "O6": {"Vzz_1e21_V_per_m2": 2.09, "asymmetry": 0.6, "isotope": "17O", "quadrupole_coupling_size_MHz": 1.29, "highest_NQR_line_MHz": 0.366}, "O7": {"Vzz_1e21_V_per_m2": 2.18, "asymmetry": 0.22, "isotope": "17O", "quadrupole_coupling_size_MHz": 1.35, "highest_NQR_line_MHz": 0.4}, "O8": {"Vzz_1e21_V_per_m2": 5.26, "asymmetry": 0.12, "isotope": "17O", "quadrupole_coupling_size_MHz": 3.25, "highest_NQR_line_MHz": 0.974}}}, "ground_state": {"method": "r²SCAN", "program": "dft", "energy_above_hull_meV_per_atom": 52, "magnetic_order": "antiferromagnetic", "kind_of_order_is_decided_in_this_method": false}, "notes_on_the_results": {"notes": ["In 10²¹ V/m², Vzz comes out as −12.3 (asymmetry 0.80) at U1 and −5.92 (asymmetry 0.98) at U2. That isn't given as a value, since the f shell may be partly filled, and this calculation can't be relied on for which of its orbitals are filled.", "By Löwdin's projections in the DFT code, Os's d orbitals hold 5.63 electrons, and dxy + dx²−y² − (dxz + dyz)/2 − dz² is −0.03, with z along the axis of Vzz. These counts move charge from anions to cations, so they compare only between sites with like neighbours, and to about 0.03 electron. A positive imbalance makes Vzz more positive, but uneven p orbitals, which aren't counted, often outweigh it.", "At Tl1, Tl2, O1, O2, O3, O4, O5, O6, O7 and O8, a coarser mesh of k-points may change the gradient by up to a quarter, or by 0.04 × 10²¹ V/m² where it is small.", "Where the asymmetry is near 1, Vzz's sign and axis say little.", "The remaining notes are on the crystal's structure and ground state.", "The crystal's relaxation began in space group R-3m with 18 atoms in the primitive cell, and didn't keep that symmetry.", "The magnetic order is undecided, since the lowest states are too close to rank with confidence.", "The ground state's Fermi level lies less than 0.1 eV above a gap of about 0.6 eV, with 2 electrons between them for every 36 atoms, and less than 0.1 eV below a gap of about 0.4 eV, with 2 holes between them for every 36 atoms. r²SCAN puts the filled 5f levels of uranium too high and the empty ones too low, which can close a gap."]}, "run_times": {"this_property": ["r²SCAN single point with electric field gradients (36 atoms, 160 k-points, spin-polarised): 6.3 min on 16 vCPUs (Intel Xeon).", "r²SCAN single point with electric field gradients on a coarser k-mesh as a check (36 atoms, 96 k-points, spin-polarised): 79 s on 16 vCPUs (Intel Xeon).", "r²SCAN single point (36 atoms, 160 k-points, spin-polarised): 6.4 min on 16 vCPUs (Intel Xeon).", "Together these used 3.7 vCPU-hours."]}}